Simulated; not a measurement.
{"formula": "BaHf(PO4)2", "space_group": "P-3m1", "property": "refractive index and optical absorption", "method": {"name": "r²SCAN by independent particles, moved to HSE06's gap, without excitons, local fields, phonons or spin–orbit coupling", "program": "dft", "known_error": "In our tests on 54 crystals with direct gaps over 1.2 eV, it missed the refractive index measured below the gap by 3% on average, while Abbe numbers were about a quarter too high, and absorption near the edge was often only half the measured."}, "notes": ["The onsets share the error of HSE06's gap. In our tests on 19 crystals other than halides to which it gave over 6 eV, HSE06 missed the measured gap, mostly an edge of absorption, by 0.65 eV on average, and was usually too narrow.", "The remaining notes are on the crystal's structure and ground state.", "The gap in r²SCAN is typically 20 to 30% too narrow, by our tests."], "values": {"refractive_index_at_long_wavelengths": 1.66, "electronic_permittivity": 2.77, "refractive_index_at_589_nm": 1.68, "refractive_index_at_589_nm_by_polarisation": {"across c": 1.67, "along c": 1.7}, "birefringence_at_long_wavelengths": 0.028, "birefringence_at_589_nm": 0.029, "abbe_number": 59, "onset_of_direct_absorption_at_1_per_μm_eV": 6.38, "onset_above_band_gap_eV": 0.12, "onset_of_direct_absorption_at_10_per_μm_eV": 7.02, "direct_absorption_at_589_nm_per_μm": 0, "efficiency_of_an_ideal_solar_cell_0.5_μm_thick_by_direct_absorption_percent": 0.0}, "structure": {"cell": {"a": 5.263, "c": 7.517}, "sites": [["Ba", "1a", 0, 0, 0], ["Hf", "1b", 0, 0, 0.5], ["P", "2d", "1/3", "2/3", 0.256], ["O", "2d", "1/3", "2/3", 0.0559], ["O", "6i", 0.1752, 0.8248, 0.3292]], "relaxed_in": "r²SCAN", "starting_structure": "a calculated one from the Materials Cloud three-dimensional crystals database, as copied in the data set Massive Atomic Diversity"}, "ground_state": {"method": "r²SCAN", "program": "dft", "energy_above_hull_meV_per_atom": 8, "magnetic_order": "none"}, "notes_on_the_results": {"notes": ["Every transition is moved up by 1.16 eV, which makes the least direct gap 6.38 eV, as in HSE06. The band gap in HSE06 is 6.26 eV, and without phonons nothing is absorbed between the two.", "The transition across r²SCAN's least direct gap, at Γ, is allowed: its Kane energy 2|p|²/m is 2.01 eV, as a mean over polarisations (3.0 across c and 0.00 along c). That is summed over the 3 transitions within about 0.03 eV of the lowest.", "Some polarisation reaches 1 per μm at 6.38 eV, and at 6.72 eV all of them do, a spread of 0.34 eV. By axis, it is first reached at 6.38 eV across c and 6.72 eV along c.", "Up to 13 eV, the mean ε₂, smoothed, has peaks of 2.4 at 7.7 eV, 2.9 at 9.7 eV and 3.1 at 11.6 eV.", "The remaining notes are on the crystal's structure and ground state.", "The crystal lies 8 meV per atom above another structure of this formula, one from the Materials Project in space group C2/m."]}, "run_times": {"this_property": ["HSE06 single point with band energies (12 atoms, 36 k-points, bands at 1 k-point): 10 s on 16 vCPUs (AMD EPYC).", "r²SCAN single point with independent-particle optics, 2 runs (12 atoms, 108 k-points): 10 s (1 k-point for the optics, 34 empty bands) and 6.9 min (49 empty bands) on 4 vCPUs (AMD EPYC).", "Together these used 31 vCPU-minutes."]}}